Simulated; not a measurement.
{"fragment": "CH2CH2I", "formula": "C2H4I", "covered_by": "CH2CHCH2*, 3 in the cell, or 2.7 a nm²", "face": "Mo(110)", "about": "Part of a network of reactions for the thermal atomic layer deposition of Mo on itself. The slab was cut from the crystal at rev-vdW-DF2's lattice (a = 3.149 Å), and is 6.7 Å thick, with its lowest 50% of atoms held. In rev-vdW-DF2's tests of this slab with Cl, CO and an adatom, a finer k-mesh than the energies' moved an energy of adsorption by up to 0.03 eV (1.5%), a wider cell (where the site was the same) by 0.02 eV (0.8%), and more held layers by 0.02 eV (0.9%), where the percentages are of those energies' mean size. ", "method": "Plane-wave PAW DFT in our DFT code. rev-vdW-DF2 made the structures and vibrations, from starts that learned potentials proposed, and r²SCAN+rVV10, optB88-vdW and RPBE are single points on those structures. optB88-vdW is close kin to rev-vdW-DF2, so their agreement shows little. RPBE has no dispersion, so it binds large fragments too weakly, to the slab and to each other. A star marks what is adsorbed. Energies are electronic, with no zero-point energy unless they say so. PET-MAD ran with D3 dispersion. The slab is Mo64, with its lowest 32 atoms held, in a cell of 1.12 nm² by 25 Å, with a dipole correction. Its k-mesh is 2×2 shifted for structures and 3×3 for energies, which are extrapolated from a Gaussian smearing of 0.2 eV. Each energy had a search for lower electronic states. rev-vdW-DF2's also tested for a magnet, and the other methods have spin only where it found one. In a bond or a structure the slab's atoms are marked (s) and the layer's (l), and z is from the slab's highest atom under the layer alone. Atoms count as bonded within 1.22 times the sum of their covalent radii plus 0.1 Å, and hollows of different stacking aren't told apart. Wavenumbers are with the slab held still, so by the reduced mass the stretch of a bond to one of its atoms is too low, by up to about half where that atom is much the lighter. The layer is held still too, so the stretch of a heavy atom's bond to one of its light atoms can be several times too low. The layer's copies are spectators, and whatever the equation names is added to them. Every structure has that same count, which stay whole on the slab but are arranged anew, and its energy is taken against the layer alone, as its own search arranged it, which needn't be the lowest way. What is added can squeeze the spectators into the rest of a small cell, which can cost more than on a wide face at this coverage. Only a metal atom that is added, bare or in a complex, may bond to spectators, and not if one of its ligands is their like. Any other bond to one counts as another species, and so as another step. Whether such a layer would form, or last at a process's temperature, isn't tested here.", "the_layer_alone_in_rev-vdW-DF2": {"copies_by_their_bonds": {"C to 1 Mo; C to 2 Mo; C to 3 Mo; H to 1 Mo (×2)": 2, "C to 1 Mo; C to 3 Mo (×2); H to 1 Mo (×2)": 1}}, "known_errors": ["Against 9 binding energies of H, O and small molecules on Ru, Rh and Ir, derived from measurements, the mean absolute error was 0.33 eV (29% of the mean size) in rev-vdW-DF2, 0.49 (43%) in r²SCAN+rVV10, 0.33 (29%) in optB88-vdW and 0.29 (25%) in RPBE. In rev-vdW-DF2, all of them were too strong. RPBE's error is mostly that of NH₃ and two alkanes, which it binds too weakly or not at all. In rev-vdW-DF2, 7 differences between them of over 0.2 eV (0.61 on average) were 25% off, and 100% had the right sign. So rev-vdW-DF2 missed our pass mark (0.2 eV and 25%, with differences under 50% off and 85% right in sign). Trends between faces are barely tested. No measured case had a halogen, a precursor or a large ligand, or was on Mo or a compound.", "That check is of clean faces. Among spectators only two values were checked, water's binding among O on Ru and CO's barrier to burning among O on Rh (with 0.44 of a layer, against the measured 0.5), and the mean absolute error was 0.18 eV (20% of the mean size) in rev-vdW-DF2, 0.33 (37%) in r²SCAN+rVV10, 0.18 (21%) in optB88-vdW and 0.27 (30%) in RPBE. These are too few for a pass.", "A lower arrangement may exist. A fragment that is no step's reactant has seldom had such a start.", "Of 161 random states and tops on covered faces, a search twice as long from another seed found one lower by over 0.1 eV for 29 (18%), by 1.12 eV at most, and only a higher one for 25. It found one for 1 of the 2 that had none.", "In 14 random cases with no spin in the narrower cells, VASP's r²SCAN+rVV10 gave the saddles' heights over their two ends within 0.008 eV of this program's on average (1.0% of their mean size), and 0.04 eV at worst."], "search": "The learned potential PET-MAD relaxed 56 starts, and then 32 changes to the lowest. Some were set aside, as it broke up (13 starts). Another learned potential relaxed the lowest again. DFT relaxed 5 of the proposed structures.", "reaction": "2 CH4(g) + HI(g) → CH2CH2I* + 2.5 H2(g)", "its_energy_eV": {"covered": {"rev-vdW-DF2": 0.9, "r²SCAN+rVV10": 0.98, "optB88-vdW": 0.82, "RPBE": 2.09, "range": "1.27 eV, 106% of their mean size (0.16 eV without RPBE)", "signs": "agree"}, "clean": {"rev-vdW-DF2": 0.86, "r²SCAN+rVV10": 0.93, "optB88-vdW": 0.85, "RPBE": 1.88}}, "rise_from_the_clean_face_eV": {"rev-vdW-DF2": 0.04, "r²SCAN+rVV10": 0.05, "optB88-vdW": -0.04, "RPBE": 0.21, "range": "0.25 eV, of values near zero (0.09 eV without RPBE)", "signs": "differ"}, "in_rev-vdW-DF2": {"bonded": "C to 3 Mo; H to 1 Mo (×2)", "bonded_on_the_clean_face": "C to 3 Mo; H to 1 Mo (×2)", "bonds_to_the_slab_Å": {"C1–Mo(s)": [2.3, 2.45, 2.45], "H2–Mo(s)": [2.06], "H3–Mo(s)": [2.07]}, "own_bonds_Å": {"C1–H2": 1.15, "C1–H3": 1.15, "C1–C4": 1.49, "C4–H5": 1.09, "C4–H6": 1.09, "C4–I7": 2.29}, "bader_charge_e": -0.67, "bader_charges_e": {"C1": -0.41, "H2": -0.05, "H3": -0.05, "C4": -0.09, "H5": 0.04, "H6": 0.04, "I7": -0.16}, "work_function_eV": {"the_layer_alone": 3.64, "with_it": 4.27}, "wavenumbers_cm-1": "12 21 80 138 205 284 335 465 623 768 997 1050 1062 1164 1295 1325 1395 2378 2420 3031 3106", "to_the_nearest_spectators_Å": ["H6–H(l) 2.32", "H5–H(l) 2.32", "I7–H(l) 4.79"], "structure_Å": "C1 0.00 0.00 1.68; H2 1.08 0.36 1.86; H3 0.07 -1.13 1.87; C4 -0.80 0.56 2.81; H5 -1.78 0.10 2.94; H6 -0.85 1.65 2.84; I7 0.21 0.11 4.82; Mo(s) -0.28 -1.67 -0.10; Mo(s) -1.21 0.85 -0.09; Mo(s) 1.47 0.85 -0.10; H(l) 0.19 3.58 2.07; H(l) -3.35 -1.38 2.08; H(l) 2.91 3.59 2.94"}, "doubts": ["Some of these results are doubtful; see the notes after them."], "notes_on_the_results": {"doubts": ["In rev-vdW-DF2 4 of 5 starts of CH2CH2I* on the clean face didn't stay as they were. The lowest of those became C2H4* + I*, 3.02 eV below the given state, which may be short-lived."]}, "run_times": ["a search for a fragment's layers with the learned potential PET-MAD (128 atoms): 2,305 s on 16 vCPUs (AMD EPYC).", "anneals by molecular dynamics, and relaxations with a learned potential, and not DFT (88 atoms): 115 s on one shared H100.", "relaxations with a learned potential, and not DFT, 2 runs (88 to 95 atoms): 1 to 3 s each on one shared H100.", "rev-vdW-DF2 relaxation of a slab in our DFT code, 10 runs (88 to 95 atoms): 65 to 203 s each on 16 vCPUs (AMD EPYC).", "rev-vdW-DF2 single point on a slab in our DFT code, with a search for lower electronic states, 4 runs (88 to 95 atoms): 36 to 446 s each on 16 vCPUs (AMD EPYC).", "a search for a fragment's poses with the learned potential PET-MAD (71 atoms): 497 s on 16 vCPUs (AMD EPYC).", "a search for a fragment's poses among spectators with the learned potential PET-MAD (95 atoms): 255 s on 16 vCPUs (AMD EPYC).", "r²SCAN+rVV10 single point on a slab in our DFT code, with a search for lower electronic states, 2 runs (88 to 95 atoms): 230 to 242 s each on 16 vCPUs (AMD EPYC).", "optB88-vdW single point on a slab in our DFT code, with a search for lower electronic states, 2 runs (88 to 95 atoms): 41 to 76 s each on 16 vCPUs (AMD EPYC).", "RPBE single point on a slab in our DFT code, with a search for lower electronic states, 2 runs (88 to 95 atoms): 42 to 55 s each on 16 vCPUs (AMD EPYC).", "rev-vdW-DF2 force constants of an adsorbate by finite differences in our DFT code, 2 runs (95 atoms): 373 to 376 s each on 16 vCPUs (AMD EPYC)."]}